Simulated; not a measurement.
{"formula": "HfPd6Zn", "space_group": "P4/mmm", "property": "orbital make-up of the electronic states", "method": {"name": "r²SCAN, with Löwdin's projections of the states", "program": "our DFT code", "known_error": "In our tests on 61 crystals, our DFT code and VASP agreed within 0.05 eV on a centre and 1 point on a share nine times in ten, but another choice of orbitals often changes a share by 10 to 60% of itself, and typically moves a centre by 0.1 eV, or by 0.3 for an early metal's d and 0.7 for a metal's p."}, "notes": ["Our DFT code projects the states on free atoms' orbitals, made orthogonal by Löwdin's method, and our own script averages over energy, so counts and shares are approximate.", "A shell's centre is the mean energy of the middle 80% of its filled states, over all its element's atoms, and its marks are the means around their 10% and 90% points. Its count includes its share of the bonds, so a formally empty shell has one too.", "In our tests against measurement (in arXiv:1505.05245 and arXiv:2007.11150), r²SCAN put the d states of Zn and Cd 1.6 to 3.2 eV too high.", "Energies are from the Fermi level, and states are counted down to −12 eV, or −17 for Hf 5d and Zn 3d. A shell may have gaps between its marks, so its centre is a mean and needn't be a level. Weight in a distant band can pull a mark far out, and the centre too.", "Densities of states are of both spins, and are converged to about 5%, except beside narrow peaks and in dips. Those at the Fermi level are averaged over about 0.1 eV, so beside a steep edge they take in its tail.", "The rest of the states lies in shells that aren't named, such as most elements' outer s, or in no orbital, as between the atoms. Most metals' empty p shells aren't projected on, so their neighbours' counts and shares take in part of that weight.", "These states are calculated without spin–orbit coupling, which would split Hf 5d."], "structure": {"cell": {"a": 5.614, "c": 3.86}, "sites": [["Hf", "1a", 0, 0, 0], ["Pd", "2f", 0, 0.5, 0], ["Pd", "4k", 0.2528, 0.2528, 0.5], ["Zn", "1c", 0.5, 0.5, 0]], "relaxed_in": "r²SCAN", "starting_structure": "a calculated one from the Alexandria database"}, "values": {"filled_shells": {"Hf 5d": {"electrons_per_atom": 2.7, "centre_eV": -3.05, "lower_mark_eV": -4.9, "upper_mark_eV": -0.7}, "Pd 4d": {"electrons_per_atom": 9.3, "centre_eV": -2.75, "lower_mark_eV": -4.6, "upper_mark_eV": -0.9}, "Zn 3d": {"electrons_per_atom": 10.0, "centre_eV": -6.91, "lower_mark_eV": -7.0, "upper_mark_eV": -6.4}}, "states_at_the_fermi_level_per_eV_per_atom": 0.61, "mean_states_per_eV_per_atom_in_ranges_from_the_fermi_level": {"−1.5 to 0 eV": 1.15, "−0.3 to 0 eV": 0.88, "0 to 0.3 eV": 0.38, "0 to 1.5 eV": 0.2}, "shares_at_the_fermi_level_percent": {"Pd 4d": 69, "Hf 5d": 9, "the rest": 21}, "states_at_the_fermi_level_per_eV_per_atom_of_its_element": {"Hf 5d": 0.45, "Pd 4d": 0.57, "Zn 3d": 0.014}}, "ground_state": {"method": "r²SCAN", "program": "our DFT code", "energy_above_hull_meV_per_atom": 15, "magnetic_order": "none"}, "notes_on_the_results": {"notes": ["Within 1.5 eV of the Fermi level the density of states, per eV and atom and averaged over about 0.1 eV, is highest (1.79) at the lower end of that range. Within 1.5 eV of the Fermi level it is lowest (0.13) at +0.75 eV."]}, "run_times": {"this_property": ["Our DFT code, r²SCAN single point with density of states (8 atoms, 441 k-points, 2,448-point k-mesh for the density of states): 18 s on 16 vCPUs (AMD EPYC)."]}}